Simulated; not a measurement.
{"formula": "CoFeO(PO4)", "space_group": "Pnma", "property": "Bader charges", "method": {"name": "r²SCAN+U (U = 2.3 eV on Co and 2.5 eV on Fe), with Bader's analysis of the density", "program": "our DFT code", "known_error": "In our tests on over 100 crystals, our DFT code's and VASP's mean charges of an element differed by 0.01 e in the median, and by about 0.3 e at most, in perchlorates, where our DFT code's match a calculation with all the electrons."}, "notes": ["Sites are numbered by element in the order of the structure's list, and are given only where an element's atoms differ by 0.05 e or more.", "A Bader charge is not an oxidation state: in a salt it's usually smaller, and in an alloy it also counts how the atoms share the space.", "Our own script averages the atoms' charges, and gives any maximum of the density on a bond between two like atoms of a non-metal or metalloid to those atoms.", "The remaining notes are on the crystal's structure and ground state.", "In our tests on oxides, the gap in r²SCAN with a U missed measured ones by 0.5 eV on average, and was about as often too wide as too narrow.", "r²SCAN+U can choose the wrong magnetic order, or give one to a crystal that really has none."], "structure": {"cell": {"a": 7.251, "b": 6.474, "c": 7.474}, "sites": [["Co", "4a", 0, 0, 0], ["Fe", "4c", 0.1486, 0.25, 0.2879], ["P", "4c", 0.3751, 0.25, 0.8625], ["O", "4c", 0.0489, 0.25, 0.5248], ["O", "4c", 0.201, 0.25, 0.9821], ["O", "4c", 0.4002, 0.25, 0.3527], ["O", "8d", 0.1299, 0.5587, 0.2398]], "relaxed_in": "r²SCAN+U (U = 2.3 eV on Co and 2.5 eV on Fe)", "starting_structure": "a measured one from the Crystallography Open Database"}, "values": {"mean_charges_e": {"Co": 1.45, "Fe": 1.98, "P": 3.9, "O": -1.46}, "charges_of_unlike_sites_e": {"O1": -1.5, "O2": -1.53, "O3": -1.25, "O4": -1.51}, "mean_basin_volumes_Å3": {"Co": 9.5, "Fe": 7.8, "P": 2.7, "O": 13.5}}, "ground_state": {"method": "r²SCAN+U", "program": "our DFT code", "energy_above_hull_meV_per_atom": 0, "magnetic_order": "antiferromagnetic"}, "run_times": {"this_property": ["Our DFT code, r²SCAN+U single point with Bader charges (32 atoms, 120 k-points, spin-polarised): 72 s on 16 vCPUs (AMD EPYC)."]}}